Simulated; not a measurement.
{"formula": "NdCo3Ga2", "space_group": "P6/mmm", "property": "altermagnetism and spin splitting", "method": {"name": "r²SCAN", "program": "our DFT code", "known_error": "Its classing of a given order agreed with a second analysis for all 137 antiferromagnets in our tests, so it is as sure as the calculated order and structure."}, "notes": ["The class leaves out the moments of the 4f electrons that are held in the core, and so holds only while those have no order of their own.", "The remaining notes are on the crystal's structure and ground state.", "Nd is calculated as trivalent, with its 4f electrons held in the core, so their moment and levels are left out. Its PAW file is pslibrary's, regenerated with an added f projector that was set by agreement with VASP.", "r²SCAN puts the magnetic metals Cr, Fe and Co too low in energy beside many of their compounds, so one that has been made can seem unstable, most of all where that element is among its competing phases.", "r²SCAN can give a metal moments that are too large, or that the real one lacks, and can choose the wrong order."], "caution": "The crystal's structure or ground state is in some doubt; see the notes after the results.", "structure": {"cell": {"a": 8.914, "c": 4.014}, "sites": [["Nd", "1a", 0, 0, 0], ["Nd", "2d", "1/3", "2/3", 0.5], ["Co", "3f", 0.5, 0, 0], ["Co", "6l", 0.1836, 0.3672, 0], ["Ga", "6k", 0.3064, 0, 0.5]], "relaxed_in": "r²SCAN", "starting_structure": "a calculated one from the Materials Project"}, "values": {"is_altermagnet_without_4f_moments": false, "largest_spin_moment_within_a_sphere_without_4f_moments_μB": 1.85}, "ground_state": {"method": "r²SCAN", "program": "our DFT code", "energy_above_hull_meV_per_atom": 145, "magnetic_order_without_4f_moments": "antiferromagnetic"}, "notes_on_the_results": {"notes": ["In the calculated order, spins are parallel out to 2.83 Å, and opposed in half of the Co2–Co2 pairs at 4.01 Å and in all of the Co1–Co1 pairs at 4.01 Å. An element's sites are numbered as they come in the structure. The real crystal's pattern can be another.", "It isn't an altermagnet, since a translation takes one spin's atoms to the other's, which makes the two spins' bands the same at every k-point. None of the orders that were searched is one.", "The remaining notes are on the crystal's structure and ground state.", "Another structure of this formula, one from the Materials Project in space group P6/mmm too but with its atoms arranged differently, lies 27 meV per atom below the crystal."]}}